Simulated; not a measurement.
{"material": "amorphous SiO₂/largely crystalline HfO₂ with an oxide layer of 50% In and 50% Li", "family": "dipole layers between amorphous silica and largely crystalline hafnia", "design": {"dopant": "Li", "codopant": "In", "share": 50}, "added_cations_1e14_per_cm2": {"In": 3.63, "Li": 3.63}, "method": "Learned potentials made this structure. NEP89 quenched the two films, and PET-MAD relaxed them, and then, with every mass set to 25 u, melted the middle of the stack at 5000 K, held it at 3200 K for 4.5 ps, cooled it to 1400 K in 9 ps and then to 100 K, and relaxed it. r²SCAN at 500 eV (PAW, Γ point, dipole correction) then relaxed it for up to 12 steps, towards 0.12 eV/Å. Atoms tagged 0 stayed where the potentials put them, and those tagged 2 moved as one body. The undoped stacks' and crystalline oxides' values were calculated beforehand in the DFT code, with the same PAW files. A threshold shift is the vacuum step of a blank, which is the same stack with a layer of HfO₂, less this stack's.", "check_against_measurements": "This method missed its check: for six elements, differences between mean shifts were 0.32 V off, where 0.25 was allowed and predicting no change gives 0.44. That supports a large change's direction, and not its size. The other quantities are unchecked. No measured shift was compared for In. No measured shift was compared for Li.", "limits": "There is no silicon channel, gate metal or fixed charge, and the layer was put at the interface by hand. The potentials have no explicit long-range electrostatics. PET-MAD's energies favour large dipoles more than r²SCAN's do, so it probably exaggerates differences between layers. The slab's free faces can set its gap. The melt's height is fixed by an assumed volume for each oxide, which the added thickness mostly repeats.", "note": "This is one small glass. Its step scatters from glass to glass by 0.6 to 1.2 V, depending on the layer, so only the mean of many is a prediction. A state's shares are as the DFT code divides it among the atoms, and another division would give other shares.", "zero_of_the_shifts": "The blank only adds HfO₂ to HfO₂, which should shift nothing, yet its vacuum step lies 0.26 ± 0.05 V from that of the stack with no layer, for an unknown cause. So the zero of these shifts is unsure by about that much, and those from the blank were mostly more negative than the measured ones.", "threshold_shift_of_all_cells_V": {"mean": -0.662, "standard_error": 0.074, "cells": 127, "mean_from_the_stack_with_no_layer": -0.394}, "r2SCAN": {"vacuum_step_hafnia_less_silica_eV": -1.345, "slab_gap_eV": 2.727, "highest_filled_state_shares": {"Si": 0.05, "O": 0.93, "Hf": 0.0, "Li": 0.02, "In": 0.0}, "lowest_empty_state_shares": {"Si": 0.02, "O": 0.56, "Hf": 0.06, "Li": 0.05, "In": 0.31}, "threshold_shift_V": 0.493, "largest_force_left_eV_per_angstrom": 0.086, "dopants": {"In": {"effective_coordination_number": 4.3, "oxygen_bond_angstrom": 2.094, "share_of_its_oxygens_on_Si": 0.27, "share_of_its_oxygens_on_Hf": 0.73}, "Li": {"effective_coordination_number": 2.98, "oxygen_bond_angstrom": 1.974, "share_of_its_oxygens_on_Si": 0.31, "share_of_its_oxygens_on_Hf": 0.69}}, "Si_O_Si_bridges": 45, "oxygens_on_one_Si": 6, "O_O_bonds": 0}, "structure_from_the_learned_potentials": {"cell_angstrom": [10.5, 10.5, 28.0], "elements": "Si O Si O O O O O O Si O O O O Si Si O Si O Si O O O O Si O Si Si O O Si O O Si Si Si O O O Si O Si O O O Si Si Si Si O O O O O O O O O O O Si Si O O Si O O Si O O O O O O O Hf Hf O O Hf O O O Hf O O Hf O Hf O O Hf O Hf O O Hf Hf O O Hf O O Hf O O O O Hf Hf Hf O O O O O Hf O Hf O O O O O O O O Hf Hf O O O Hf Hf Hf O O O O O O Hf Hf O O O Li In Li O O Li O O In In In O O Li", "tags": "0001010000110101000111100111100111110110010100100001100100011101111000111121211111212121212121111122121121212222111221222221121112212212122212221111111111111111", "positions_angstrom": [[9.522, 5.212, 6.336], [1.116, 10.161, 7.546], [8.882, 2.516, 6.329], [1.042, 0.569, 11.623], [2.77, 6.05, 5.503], [4.93, 0.786, 15.557], [8.828, 3.955, 5.552], [6.67, 3.954, 8.902], [2.35, 8.626, 5.621], [1.227, 9.735, 5.956], [0.38, 5.628, 11.7], [8.313, 5.421, 12.396], [7.623, 1.512, 6.062], [4.167, 8.31, 9.891], [9.323, 7.994, 6.275], [3.446, 4.529, 9.047], [2.025, 3.406, 5.241], [4.542, 7.228, 8.786], [2.175, 1.933, 7.291], [2.612, 0.348, 11.232], [8.896, 0.982, 10.534], [0.559, 1.703, 9.332], [3.606, 1.383, 12.004], [5.944, 7.46, 7.967], [6.15, 8.318, 6.587], [2.999, 9.386, 11.918], [7.66, 6.425, 13.5], [10.101, 7.777, 9.371], [2.741, 0.398, 9.597], [8.635, 5.38, 7.703], [1.447, 2.0, 5.834], [7.275, 9.292, 10.431], [5.872, 2.285, 10.912], [6.755, 8.884, 11.924], [9.318, 5.477, 11.134], [10.403, 1.616, 10.844], [1.71, 0.561, 5.113], [4.164, 3.121, 9.274], [6.499, 10.263, 12.691], [3.375, 7.465, 6.071], [9.518, 6.581, 5.493], [4.816, 2.518, 12.168], [7.717, 8.217, 6.168], [4.493, 5.734, 9.364], [3.365, 7.484, 7.697], [2.111, 4.739, 6.217], [1.619, 6.13, 10.757], [8.258, 4.146, 8.678], [6.875, 0.624, 7.228], [3.033, 4.495, 7.512], [9.944, 7.774, 7.781], [7.771, 7.936, 12.825], [10.369, 2.749, 11.932], [5.924, 9.937, 6.68], [8.842, 2.826, 7.927], [9.812, 9.292, 9.79], [4.935, 7.755, 5.616], [0.576, 4.932, 6.715], [10.242, 9.147, 5.587], [1.112, 7.319, 9.79], [8.459, 10.178, 9.682], [5.721, 2.687, 9.34], [5.98, 1.523, 8.22], [9.101, 6.822, 10.229], [3.854, 8.101, 11.448], [9.011, 4.284, 10.1], [5.354, 8.002, 12.034], [1.67, 0.915, 8.444], [10.326, 1.927, 5.957], [8.086, 10.448, 8.073], [2.139, 4.834, 9.959], [2.876, 6.74, 11.674], [5.551, 2.46, 13.622], [7.262, 3.906, 15.951], [1.423, 4.663, 22.882], [1.269, 10.11, 17.499], [8.428, 6.108, 21.352], [9.994, 6.452, 16.952], [10.25, 1.182, 17.154], [10.347, 7.42, 18.731], [8.373, 6.62, 19.087], [4.652, 8.769, 18.588], [6.671, 2.272, 20.876], [10.239, 2.467, 18.719], [1.416, 2.22, 22.819], [8.233, 9.79, 15.461], [3.172, 3.515, 22.458], [1.423, 6.222, 19.179], [6.673, 3.522, 22.463], [8.609, 1.164, 19.185], [4.926, 9.914, 22.879], [3.158, 2.061, 18.732], [10.17, 7.515, 20.861], [3.048, 7.498, 18.677], [5.335, 8.681, 15.897], [1.391, 1.084, 19.212], [8.434, 0.186, 17.358], [5.216, 10.397, 17.506], [6.676, 10.242, 21.065], [8.429, 9.92, 22.876], [5.662, 2.837, 15.603], [3.176, 4.986, 21.067], [4.468, 4.548, 15.25], [6.425, 7.555, 18.811], [10.172, 10.241, 21.055], [4.875, 6.362, 19.31], [3.171, 2.265, 20.871], [1.517, 10.329, 15.378], [4.926, 0.857, 21.357], [10.176, 8.769, 22.445], [1.424, 0.854, 21.344], [10.165, 2.269, 20.865], [4.969, 1.129, 19.173], [7.047, 9.4, 18.131], [9.874, 9.062, 17.468], [8.424, 2.227, 22.828], [4.926, 6.105, 21.355], [6.608, 6.447, 17.085], [3.177, 8.768, 22.449], [6.686, 7.52, 20.87], [3.179, 7.514, 20.866], [3.178, 10.238, 21.058], [4.92, 4.666, 22.887], [1.386, 8.817, 19.116], [2.221, 8.328, 16.928], [1.425, 7.472, 22.814], [3.597, 7.085, 14.266], [2.768, 4.466, 16.583], [8.305, 5.302, 16.959], [8.436, 7.476, 22.827], [6.675, 4.993, 21.073], [3.571, 6.188, 17.064], [8.424, 0.861, 21.35], [1.425, 6.1, 21.348], [5.102, 6.688, 15.626], [4.919, 2.223, 22.832], [4.148, 3.017, 17.169], [4.931, 7.473, 22.825], [8.425, 4.67, 22.883], [10.175, 4.987, 21.063], [6.791, 1.342, 17.044], [6.681, 8.77, 22.455], [10.171, 3.516, 22.454], [1.427, 9.914, 22.869], [1.811, 4.613, 14.839], [3.158, 0.481, 17.462], [0.271, 5.7, 14.186], [3.364, 5.152, 13.465], [6.812, 2.08, 19.004], [0.459, 7.574, 14.196], [6.16, 6.181, 13.996], [0.655, 1.77, 13.243], [1.676, 3.402, 18.004], [8.561, 6.306, 14.863], [9.516, 8.124, 15.483], [2.159, 8.446, 14.828], [6.33, 10.034, 14.639], [9.059, 3.914, 18.16], [4.076, 3.961, 12.045], [3.092, 0.743, 15.533]]}, "structure_after_r2SCAN": {"cell_angstrom": [10.5, 10.5, 28.0], "elements": "Si O Si O O O O O O Si O O O O Si Si O Si O Si O O O O Si O Si Si O O Si O O Si Si Si O O O Si O Si O O O Si Si Si Si O O O O O O O O O O O Si Si O O Si O O Si O O O O O O O Hf Hf O O Hf O O O Hf O O Hf O Hf O O Hf O Hf O O Hf Hf O O Hf O O Hf O O O O Hf Hf Hf O O O O O Hf O Hf O O O O O O O O Hf Hf O O O Hf Hf Hf O O O O O O Hf Hf O O O Li In Li O O Li O O In In In O O Li", "tags": "0001010000110101000111100111100111110110010100100001100100011101111000111121211111212121212121111122121121212222111221222221121112212212122212221111111111111111", "positions_angstrom": [[9.522, 5.212, 6.336], [1.116, 10.161, 7.546], [8.882, 2.516, 6.329], [1.09, 0.492, 11.6], [2.77, 6.05, 5.503], [4.957, 1.11, 15.364], [8.828, 3.955, 5.552], [6.67, 3.954, 8.902], [2.35, 8.626, 5.621], [1.227, 9.735, 5.956], [0.375, 5.66, 11.668], [8.295, 5.506, 12.331], [7.623, 1.512, 6.062], [4.116, 8.332, 9.856], [9.323, 7.994, 6.275], [3.445, 4.531, 9.045], [2.025, 3.406, 5.241], [4.542, 7.228, 8.786], [2.175, 1.933, 7.291], [2.67, 0.397, 11.219], [8.917, 0.976, 10.551], [0.574, 1.696, 9.361], [3.621, 1.478, 11.99], [5.944, 7.46, 7.967], [6.15, 8.318, 6.587], [3.11, 9.451, 11.947], [7.706, 6.59, 13.383], [10.113, 7.808, 9.359], [2.78, 0.428, 9.582], [8.635, 5.38, 7.703], [1.447, 2.0, 5.834], [7.291, 9.29, 10.308], [5.891, 2.297, 10.867], [6.748, 8.929, 11.792], [9.319, 5.514, 11.094], [10.439, 1.571, 10.891], [1.71, 0.561, 5.113], [4.161, 3.122, 9.25], [6.352, 10.327, 12.447], [3.375, 7.465, 6.071], [9.518, 6.581, 5.493], [4.841, 2.623, 12.09], [7.717, 8.217, 6.168], [4.49, 5.738, 9.371], [3.365, 7.484, 7.697], [2.111, 4.739, 6.217], [1.609, 6.142, 10.707], [8.258, 4.146, 8.678], [6.875, 0.624, 7.228], [3.033, 4.495, 7.512], [9.944, 7.774, 7.781], [7.837, 8.091, 12.704], [10.404, 2.634, 12.04], [5.924, 9.937, 6.68], [8.842, 2.826, 7.927], [9.854, 9.324, 9.774], [4.935, 7.755, 5.616], [0.576, 4.932, 6.715], [10.242, 9.147, 5.587], [1.12, 7.333, 9.747], [8.492, 10.198, 9.659], [5.718, 2.694, 9.31], [5.98, 1.523, 8.22], [9.104, 6.85, 10.188], [3.888, 8.125, 11.431], [9.029, 4.288, 10.096], [5.428, 7.944, 11.873], [1.67, 0.915, 8.444], [10.326, 1.927, 5.957], [8.086, 10.448, 8.073], [2.123, 4.833, 9.936], [2.87, 6.777, 11.596], [5.665, 2.652, 13.491], [7.309, 4.271, 15.81], [1.49, 5.036, 22.61], [1.324, 10.479, 17.184], [8.495, 6.481, 21.08], [10.086, 6.822, 16.716], [10.313, 1.546, 16.867], [10.415, 7.793, 18.466], [8.435, 6.968, 18.816], [4.714, 9.126, 18.336], [6.738, 2.645, 20.604], [10.32, 2.818, 18.453], [1.484, 2.593, 22.547], [8.302, 10.164, 15.169], [3.239, 3.888, 22.186], [1.497, 6.599, 18.902], [6.74, 3.895, 22.19], [8.674, 1.516, 18.909], [4.993, 10.287, 22.607], [3.212, 2.392, 18.483], [10.237, 7.888, 20.589], [3.112, 7.873, 18.391], [5.399, 9.026, 15.636], [1.441, 1.418, 18.947], [8.498, 0.548, 17.087], [5.267, 10.739, 17.256], [6.743, 10.615, 20.793], [8.496, 10.293, 22.604], [5.745, 3.172, 15.454], [3.243, 5.359, 20.795], [4.518, 4.842, 15.073], [6.485, 7.927, 18.548], [10.24, 10.614, 20.783], [4.939, 6.726, 19.037], [3.238, 2.638, 20.599], [1.532, 10.712, 15.005], [4.993, 1.23, 21.084], [10.243, 9.142, 22.173], [1.491, 1.227, 21.072], [10.232, 2.642, 20.593], [5.027, 1.468, 18.911], [7.11, 9.764, 17.856], [9.924, 9.426, 17.188], [8.491, 2.6, 22.556], [4.993, 6.478, 21.083], [6.671, 6.841, 16.832], [3.244, 9.14, 22.177], [6.753, 7.893, 20.598], [3.247, 7.887, 20.594], [3.245, 10.611, 20.786], [4.987, 5.039, 22.615], [1.458, 9.188, 18.797], [2.323, 8.738, 16.598], [1.493, 7.845, 22.542], [3.674, 7.399, 13.982], [2.825, 4.81, 16.391], [8.371, 5.682, 16.767], [8.503, 7.849, 22.555], [6.742, 5.366, 20.801], [3.622, 6.554, 16.816], [8.491, 1.234, 21.078], [1.492, 6.473, 21.076], [5.134, 7.051, 15.412], [4.986, 2.596, 22.56], [4.23, 3.379, 16.996], [4.998, 7.846, 22.553], [8.492, 5.044, 22.611], [10.242, 5.36, 20.79], [6.856, 1.706, 16.781], [6.748, 9.143, 22.183], [10.238, 3.889, 22.182], [1.494, 10.287, 22.597], [1.876, 4.962, 14.674], [3.193, 0.85, 17.176], [0.36, 6.004, 13.991], [3.456, 5.357, 13.304], [6.887, 2.451, 18.733], [0.507, 7.909, 13.92], [6.214, 6.367, 13.876], [0.6, 1.443, 13.394], [1.728, 3.74, 17.784], [8.657, 6.556, 14.706], [9.559, 8.456, 15.202], [2.228, 8.799, 14.482], [6.38, 10.439, 14.405], [9.166, 4.282, 17.932], [4.116, 4.063, 11.937], [3.134, 1.105, 15.232]]}, "run_times": ["melt and quench of 2 cells with the learned potential PET-MAD, 64 runs (160 atoms): 4,083 to 8,524 s each on 4 vCPUs (AMD EPYC).", "r²SCAN relaxation, 127 runs (160 atoms): 105 to 904 s each on 16 vCPUs (AMD EPYC, Intel Xeon).", "HSE06 single point, 4 runs (160 atoms): 442 to 1,433 s each on 16 vCPUs (AMD EPYC, Intel Xeon)."]}